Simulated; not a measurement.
{"formula": "PaI3Br", "space_group": "C2/m", "property": "electric field gradients and quadrupole couplings", "method": {"name": "r²SCAN+rVV10", "program": "dft", "known_error": "In our tests on 74 crystals, none a known magnet or with a U, 83 quadrupole couplings lay typically 10% from the measured ones, but small ones can be far off, and in four salts with nearly degenerate d orbitals Fe's Mössbauer splittings were mostly 1.6 to 3 times too large."}, "notes": ["The gradients are for atoms at rest. Vzz is the tensor's principal value of largest size. A coupling is the size of eQVzz/h, for the isotope's tabulated quadrupole moment Q (Stone, IAEA, INDC(NDS)-0833, 2021). A site's number counts its element's sites in the structure's order.", "Spin–orbit coupling is left out, which can move the gradients at and beside Pa and I. In our tests it moved some heavy elements' by next to nothing, and Bi's in Bi₂Se₃ by over half.", "The gradients are those of the magnetic state, whose order, uneven filling of the orbitals or slight distortion can give a site a gradient or an asymmetry that the structure's symmetry forbids. Where it makes a site's atoms differ, the largest is given. An NQR line leaves out the hyperfine field of that order, which would split it.", "The remaining notes are on the crystal's structure and ground state.", "Few compounds of Pa have been made, so a missing competing phase is likelier than usual.", "A partly filled 5f shell has several states in r²SCAN, and a calculation can end in one that is up to 0.1 eV per atom above the lowest, with another gap and another ranking of the magnetic orders. An order of the 5f electrons can distort a crystal far more here than it really does: in our tests it strained a cubic one by 3.5%.", "r²SCAN puts the filled 5f levels of protactinium too high and the empty ones too low, so the real gap may be much wider than r²SCAN's, as it was by 1.5 to 2 eV in our tests of three dioxides.", "With spin–orbit coupling a gap in r²SCAN+rVV10 is usually too narrow, so it needn't be nearer the real one than the gap without.", "r²SCAN+rVV10 can choose the wrong magnetic order, or give one to a crystal that really has none."], "caution": "The crystal's structure or ground state is in some doubt; see the notes after the results.", "values": {"sites": {"Pa": {"Vzz_1e21_V_per_m2": null}, "I1": {"Vzz_1e21_V_per_m2": -21.4, "asymmetry": 0.2, "isotope": "127I", "quadrupole_coupling_size_MHz": 356, "highest_NQR_line_MHz": 106}, "I2": {"Vzz_1e21_V_per_m2": 8.84, "asymmetry": 0.36, "isotope": "127I", "quadrupole_coupling_size_MHz": 147, "highest_NQR_line_MHz": 43.1}, "Br": {"Vzz_1e21_V_per_m2": -13.8, "asymmetry": 0.37, "Vzz_axis": "at 90° to its shortest bond (to Pa)", "isotope": "79Br", "quadrupole_coupling_size_MHz": 103, "highest_NQR_line_MHz": 52.6}}}, "structure": {"cell": {"a": 13.63, "b": 8.849, "c": 9.77, "beta": 133.15}, "sites": [["Pa", "4e", 0.25, 0.25, 0], ["I", "4i", 0.2172, 0, 0.1882], ["I", "8j", 0.042, 0.2524, 0.3182], ["Br", "4i", 0.2747, 0, 0.8339]], "relaxed_in": "r²SCAN+rVV10", "starting_structure": "a calculated one from the Alexandria database"}, "ground_state": {"method": "r²SCAN+rVV10", "program": "dft", "energy_above_hull_meV_per_atom": 47, "magnetic_order": "antiferromagnetic"}, "notes_on_the_results": {"notes": ["In 10²¹ V/m², Vzz comes out as −29.6 (asymmetry 0.57) at Pa. That isn't given as a value, since the f shell may be partly filled, and this calculation can't be relied on for which of its orbitals are filled.", "By Löwdin's projections, Br's p orbital along the axis of Vzz holds 1.82 electrons, and the two across it 1.70 each on average. These counts move charge from anions to cations, so they compare only between sites with like neighbours, and to about 0.03 electron. In our tests an imbalance of under 0.2 electron followed the gradient poorly.", "The remaining notes are on the crystal's structure and ground state.", "The crystal's relaxation began in space group Imma with 10 atoms in the primitive cell, and didn't keep that symmetry.", "The ground state's moments on protactinium are the spins alone, without the orbital moments that spin–orbit coupling brings. The real moments on protactinium, and their order, may be quite different, or they may vanish.", "The ground state's band edges weren't searched for again with spin–orbit coupling, so its gap with that may be too wide."]}, "run_times": {"this_property": ["r²SCAN+rVV10 single point with electric field gradients (20 atoms, 48 k-points, spin-polarised): 12 min on 16 vCPUs (Intel Xeon).", "r²SCAN+rVV10 single point (20 atoms, 48 k-points, spin-polarised): 13 min on 16 vCPUs (Intel Xeon).", "Together these used 6.8 vCPU-hours."]}}